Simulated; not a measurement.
{"formula": "Ti3Pd2In3", "space_group": "Immm", "property": "relaxed structure and formation energy", "method": {"name": "r²SCAN", "program": "dft", "known_error": "On alloys and other crystals with few anions or none in our tests, it missed measured formation enthalpies by 0.05 eV per atom and volumes by 1.5% on average. Its competing phases and elements may have used any of our builds. Put on one zero, their energies agreed within 0.13 meV per atom in nine of ten, but about one magnetic run in fifty ended in another state."}, "notes": ["A learned potential took the relaxation's first steps, and DFT finished it. No distortion of lower symmetry was looked for, except any that an order of spins or orbitals brings, so the crystal may be unstable against one.", "The hull is built from a list of measured and predicted phases of these elements, in the same method. Most of those were relaxed by a learned potential and then loosely by DFT, which in a few left the potential's cell as it was.", "In our tests the cohesive energies of 22 transition metals missed by 0.4 eV per atom on average, and a compound carries its elements' errors in proportion.", "The states at the Fermi level are averaged over about 0.1 eV.", "A label such as Ti1 counts that element's sites, in the structure's order.", "The formation energy is relative to ω-Ti (lower in r²SCAN than its usual form), fcc Pd (ferromagnetic in r²SCAN, unlike the real metal; the moments lower that metal by about 10 meV per Pd atom) and tetragonal In.", "r²SCAN can give a metal moments that are too large, or that the real one lacks, and can choose the wrong order."], "caution": "Some of these results are doubtful; see the notes after them.", "values": {"formation_energy_eV_per_atom": -0.427, "energy_above_hull_meV_per_atom": 24, "cohesive_energy_eV_per_atom": 4.11, "band_gap_eV": 0.0, "states_at_fermi_level_per_eV_per_atom": 0.46, "unenhanced_sommerfeld_coefficient_mJ_per_K2_per_mol_of_atoms": 1.08, "density_g_per_cm3": 8.12, "volume_Å3_per_atom": 17.92, "magnetic_order": "antiferromagnetic", "kind_of_order_is_decided_in_this_method": true, "net_moment_μB_per_formula_unit": 0.0, "dimensions_of_bonding": 3, "is_polar": false, "nearest_neighbours_Å": {"Ti–Pd": 2.76, "Pd–In": 2.77, "Ti–Ti": 3.0, "In–In": 3.01}, "neighbours": {"Ti1": "4 Ti at 3.00 Å and 8 In at 3.03 Å [cuboctahedron]", "Ti2": "4 Pd (2 at 2.76 and 2 at 2.82 Å), 2 Ti at 3.00 Å and 6 In (2 at 3.02 and 4 at 3.03 Å) [cuboctahedron]", "Pd": "4 Ti (2 at 2.76 and 2 at 2.82 Å), 4 In (2 at 2.77 and 2 at 2.79 Å) and 4 Pd at 3.04 Å [cuboctahedron]", "In1": "4 In at 3.01 Å and 8 Ti (4 at 3.02 and 4 at 3.03 Å) [cuboctahedron]", "In2": "4 Pd (2 at 2.77 and 2 at 2.79 Å), 2 In at 3.01 Å and 6 Ti at 3.03 Å [cuboctahedron]"}, "lowest_mixture_of_other_formulas": [{"formula": "TiIn", "space_group": "P4/mmm", "share_of_atoms": 0.5, "formation_energy_eV_per_atom": -0.263, "structure_is_from": "the Materials Project"}, {"formula": "Pd2TiIn", "space_group": "Fm-3m", "share_of_atoms": 0.5, "formation_energy_eV_per_atom": -0.619, "structure_is_from": "the Materials Project"}], "energy_above_that_mixture_meV_per_atom": 14}, "structure": {"cell": {"a": 4.261, "b": 4.322, "c": 15.567}, "sites": [["Ti", "2a", 0, 0, 0], ["Ti", "4j", 0.5, 0, 0.1353], ["Pd", "4i", 0, 0, 0.2478], ["In", "2c", 0.5, 0.5, 0], ["In", "4j", 0.5, 0, 0.3633]], "relaxed_in": "r²SCAN", "before_relaxation": {"source": "a calculated one from the Alexandria database", "space_group": "Immm", "cell": {"a": 4.248, "b": 4.254, "c": 15.965}, "sites": [["Ti", "2a", 0, 0, 0], ["Ti", "4j", 0.5, 0, 0.1347], ["Pd", "4i", 0, 0, 0.2495], ["In", "2c", 0.5, 0.5, 0], ["In", "4j", 0.5, 0, 0.3654]]}}, "notes_on_the_results": {"notes": ["The crystal lies 24 meV per atom above another structure of this formula, one from OQMD in space group P-62m. That structure has a formation energy of −0.451 eV per atom and 18.1 Å³ per atom, and is listed with 8 atoms in its primitive cell. On its own mesh of k-points, that structure's gap is zero in r²SCAN."]}, "run_times": {"relaxation_and_ground_state": ["The learned potential PET-MAD, first guess at the structure, which DFT may not use (8 atoms): 11 s on 4 vCPUs (AMD EPYC).", "r²SCAN single point, 6 runs (8 atoms): from 12 s (336 k-points, light settings) to 94 s (336 k-points, spin-polarised, light settings) on 4 vCPUs, summing to 3.4 min.", "r²SCAN single point, 14 runs (spin-polarised): from 9 s (16 atoms, 168 k-points, light settings) to 82 s (16 atoms, 240 k-points, light settings) on 16 vCPUs, summing to 7.9 min.", "r²SCAN relaxation, 2 runs (spin-polarised): 12 s (8 atoms, 288 k-points, 7 steps) and 40 s (16 atoms, 400 k-points, 4 steps) on 16 vCPUs (AMD EPYC).", "r²SCAN single point with band energies (16 atoms, 400 k-points, bands at 214 k-points, spin-polarised): 69 s on 16 vCPUs (AMD EPYC).", "Together these used 2.9 vCPU-hours."]}}